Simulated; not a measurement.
{"formula": "SrAu2In2", "space_group": "P4/nmm", "property": "optical response and colour of a metal", "method": {"name": "r²SCAN", "program": "dft", "known_error": "In our tests on 21 metals, its reflectance near 633 nm missed the measured one by 4 percentage points in the median, but by 19 to 28 in copper, TiN and AuAl₂, and in an earlier test by 38 in VN."}, "notes": ["The spectrum is that of independent particles, without local fields or spin–orbit coupling. The free electrons' damping isn't calculated, but taken as 0.1 eV. The transitions between bands are smeared by 0.1 eV, and their lifetimes, which would smooth peaks and dips, are left out.", "A reflectance is a flat surface's at normal incidence, and the colour is that of its mirror reflection in daylight. They and ε are means over polarisations. The film is free-standing and has that mean ε, and the sunlight is AM1.5G. The sphere is far smaller than the wavelength, and a value for a range is a mean over photon energy.", "r²SCAN puts the filled d bands of Au too high, so any transitions from them begin too low, in a true metal by some tenths of an eV.", "The lowest plasmon is taken as the first energy at which ε₁ rises through zero with an ε₂ under 2, or under 5 if that zero is sharp. The strongest peak of energy loss can lie far higher. Over 8 eV ε₁ often grazes zero, so the plasmon can be many eV wide, and another zero could have counted. Its energy hasn't been tested against measurement."], "values": {"unscreened_plasma_energy_of_free_electrons_eV": 5.1, "least_unscreened_plasma_energy_over_polarisations_eV": 3.81, "polarisation_of_plasmon_and_onset": "across c", "lowest_plasmon_eV": 9.36, "interband_onset_eV": null, "reflectance_percent": {"450 nm": 64, "550 nm": 71, "633 nm": 73, "650 nm": 73}, "permittivity_at_633_nm": {"ε1": -16, "ε2": 17}, "interband_ε2": {"0.5 eV": 92, "0.75 eV": 37, "1 eV": 33, "1.25 eV": 25, "1.5 eV": 24, "2 eV": 15, "3 eV": 4.8, "5 eV": 5.0}, "plasmonic_quality_−ε1/ε2_at_633_nm": 0.98, "colour_CIELAB": {"L*": 88, "a*": -2, "b*": 6, "C*": 6}, "sunlight_absorbed_by_an_opaque_piece_percent": 30, "daylight_through_a_10_nm_film_percent": 31, "width_of_hyperbolic_range_eV": 0.0, "absorption_of_a_small_sphere_in_water_um2_per_um3": {"400 to 700 nm": 28, "700 to 1350 nm": 4.5}, "mean_interband_ε2_from_800_to_2500_nm": 36}, "structure": {"origin_choice": 2, "cell": {"a": 4.723, "c": 11.218}, "sites": [["Sr", "2c", 0.25, 0.25, 0.2424], ["Au", "2a", 0.75, 0.25, 0], ["Au", "2c", 0.25, 0.25, 0.634], ["In", "2b", 0.75, 0.25, 0.5], ["In", "2c", 0.25, 0.25, 0.8748]], "relaxed_in": "r²SCAN", "starting_structure": "a calculated one from the Alexandria database"}, "ground_state": {"method": "r²SCAN", "program": "dft", "energy_above_hull_meV_per_atom": 25, "magnetic_order": "none"}, "notes_on_the_results": {"notes": ["The free electrons' plasma energy is 5.10 eV (5.6 across c and 3.8 along c). The plasmon is given for light polarised across c, where the crystal conducts best. With the transitions between bands, the lowest plasmon lies at 9.36 eV, where that polarisation's ε₁ rises through zero and ε₂, with the free electrons' part, is 1.5.", "Up to 8 eV, the mean ε₂ of the transitions between bands has a local peak of 6.2 at 3.4 eV. For light polarised across c, the ε₂ of the transitions between bands is already over 1 at 0.3 eV, the lowest energy that is looked at, so no onset is given. A clear window, in which it stays under 1 just above the plasmon, is looked for only where the plasmon lies under 5 eV.", "At 633 nm, depending on the polarisation, it reflects 75% across c and 70% along c, a contrast of 4 points by the unrounded values.", "Between 0.5 and 5 eV, a small sphere of it in water absorbs with its most prominent peak at 2.99 eV, where its cross-section for each volume is 65 μm² per μm³ and ε is −2.5 + 3.5i for the polarisation that absorbs most. By 5 eV that cross-section has risen further, to 85. The sphere's plasmon needs ε₁ near −3.5 and a small ε₂.", "From 3.81 eV to 4.22 eV, ε₁ is negative for one polarisation and positive for another, and that is the widest of several such stretches. But to count as hyperbolic it has to be larger in size than ε₂ in both, and no such range is 0.05 eV wide. Within that stretch it comes nearest at 4.08 eV, where ε is −1.8 + 4.6i across c and 0.66 + 7.0i along c.", "The remaining notes are on the crystal's structure and ground state.", "The crystal lies 25 meV per atom above another structure of this formula, a measured one (COD 4308152) in space group Pnma."]}, "run_times": {"this_property": ["r²SCAN single point with independent-particle optics (10 atoms, 256 k-points, 128-point k-mesh for the optics, 158 bands, k·p interpolation between the k-points): 2.8 min on 4 vCPUs (Intel Xeon)."]}}